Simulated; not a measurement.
{"material": "Hf0.5Zr0.5O2 with Ce on 12.5% of the cation sites, as a (001) film at 0% biaxial strain", "wanted": "its permittivity, stiffness and piezoelectric constants", "series": ["Hf0.5Zr0.5O2 with n Ce on cation sites, in a cell of 32 formula units, as a (001) film at 0% strain: the number n changes", "Hf0.5Zr0.5O2 with 4 X on cation sites, in a cell of 32 formula units, as a (001) film at 0% strain: the element X changes", "Fluorite oxides with 4 Ce on cation sites, in a cell of 32 formula units, as a (001) film at 0% strain: the host changes", "Hf0.5Zr0.5O2 with 4 Ce on cation sites, in a cell of 32 formula units, as a (001) film: the strain changes"], "method": "Plane-wave PAW DFT in our DFT code, at 0 K, in a neutral periodic cell of 32 formula units, Hf14Zr14Ce4O64, with a smooth cutoff centred at 570 eV (510 in HSE06). Structures were searched with the learned potential PET-MAD, and relaxed on the forces of r²SCAN+rVV10. The cations are in one fixed quasi-random arrangement. The search for the tetragonal phase leans against forms in which Hf and Zr lose their eighth bond, so such a form can lie lower. The film is a bulk cell with no surfaces, whose plane is held at this strain from the same composition's stress-free polar phase (positive is tensile). It can stretch and shear out of that plane. The other phases are clamped to that plane, each in the lowest of the orientations that fit it best. One that wasn't found may last in an orientation that fits less well. Values in r²SCAN, PBEsol and LDA are each relaxed again in that functional, on its own lattice. Gaps are between the last filled and the first empty level on four k-points that include Γ, after a search for lower electronic states, and HSE06's are on the r²SCAN+rVV10 structures. Optical permittivities and Born charges are by perturbation theory, on k-points that our DFT code refines. The ions' harmonic response, the stiffness and the Berry phases are by finite differences on the k-point (¼, ¼, ¼).", "definitions": "Permittivities are relative and at fixed strain, stiffnesses are at fixed field, and piezoelectric constants are the proper ones. All are those of one domain, with no part from moving walls, hopping defects or a change of phase. Axes 1, 2 and 3 are x, y and z, which lie along or near each cell's a, b and c. In the polar phase a is the long axis, and c points along the polarisation as counted from the fluorite structure. The tetragonal phase has a cell like the fluorite's, and its fourfold axis is that of its largest shift, which is usually a. d33f is along the normal of the film, with the plane across it clamped. A mean is a third of the trace. Stiffnesses are the slopes of the stress in the strained state, and C13 is that of σ3. The effective polar frequency is that at which one vibration with all the Born charges' strength would give the ions' part of the permittivity. The shifts are means along axis 3, for a field or a strain along it, and linearity is tested only there. Coordinations are Hoppe's effective ones.", "known_errors": ["Mean errors of r²SCAN+rVV10 against measurements at room temperature, with marks that were set beforehand: monoclinic and polar fluorites' static permittivity, 17% on 4 values (mark 25%); bulk yttria-stabilised zirconia's static permittivity, 21% on 4 values (mark 20%) and 44% on 1 change with doping, which misses; doped tetragonal and cubic films' static permittivity, 41% on 6 values (mark 25%), which misses; yttria-stabilised zirconia's optical permittivity, 9% on 1 value (mark 10%).", "For HfO2 and its alloys alone, the sizes were off by these amounts: static permittivity −31 to +145% (8 values).", "For ZrO2 and its alloys alone, the sizes were off by these amounts: static permittivity −11 to +27% (6 values); optical permittivity +9% (1 value).", "Laboratories differ by up to about half on these permittivities. Stiffnesses, piezoelectric constants, strained films and uncompensated vacancies weren't checked against measurements.", "Against denser k-meshes, in one or two doped cells, the semilocal permittivities, stiffnesses and e33 moved by 0.2% at most, and the shears' e by under 2%, but the one k-point splits tetragonal HfO2's two equal principal values by up to 6%.", "In 16 polar cells VASP, along our DFT code's patterns of shifts, differed on average by 2.9% in the ions' part of ε33, 3.7% in e33 and 0.6% in C33.", "In 3 doped hafnias, the standard deviation between two or three quasi-random arrangements was 0 to 2% in the monoclinic phase's mean static permittivity, 1 to 5% in the polar one's, 18 to 39% in the tetragonal one's and 7 to 43% in e33.", "In 5 doped zirconias, the standard deviation between two or three quasi-random arrangements was 0 to 1% in the monoclinic phase's mean static permittivity, 1 to 10% in the polar one's, 2 to 7% in the tetragonal one's and 3 to 32% in e33."], "phases": {"polar orthorhombic (Pca2₁)": {"mean_static_permittivity": {"r²SCAN+rVV10": 25.5, "r²SCAN": 26.3, "PBEsol": 27.1, "LDA": 25.6}, "static_permittivity_normal_to_the_film": {"r²SCAN+rVV10": 27.7, "r²SCAN": 28.5, "PBEsol": 28.9, "LDA": 27.5}, "static_permittivity_11_22_33": {"r²SCAN+rVV10": [22.0, 26.8, 27.7], "r²SCAN": [22.6, 27.9, 28.5], "PBEsol": [23.5, 28.8, 28.9], "LDA": [22.2, 27.1, 27.5]}, "mean_optical_permittivity": {"r²SCAN+rVV10": 5.17, "r²SCAN": 5.15, "PBEsol": 5.67, "LDA": 5.66}, "e33_C_per_m2": {"r²SCAN+rVV10": -1.64, "r²SCAN": -1.45, "PBEsol": -1.51, "LDA": -1.68}, "e31_C_per_m2": {"r²SCAN+rVV10": -1.47, "r²SCAN": -1.76, "PBEsol": -1.33, "LDA": -0.96}, "e32_C_per_m2": {"r²SCAN+rVV10": -1.56, "r²SCAN": -1.55, "PBEsol": -1.44, "LDA": -1.37}, "e15_C_per_m2": {"r²SCAN+rVV10": -0.17, "r²SCAN": -0.23, "PBEsol": -0.15, "LDA": -0.06}, "e24_C_per_m2": {"r²SCAN+rVV10": 0.68, "r²SCAN": 0.66, "PBEsol": 0.72, "LDA": 0.75}, "d33f_pm_per_V": {"r²SCAN+rVV10": -4.39, "r²SCAN": -3.85, "PBEsol": -4.15, "LDA": -4.43}, "C11_C22_C33_GPa": {"r²SCAN+rVV10": [362, 387, 379], "r²SCAN": [338, 386, 382], "PBEsol": [349, 374, 369], "LDA": [385, 394, 385]}, "C23_C13_C12_GPa": {"r²SCAN+rVV10": [136, 119, 148], "r²SCAN": [135, 110, 137], "PBEsol": [135, 120, 145], "LDA": [145, 139, 164]}, "C44_C55_C66_GPa": {"r²SCAN+rVV10": [86, 83, 117], "r²SCAN": [84, 76, 112], "PBEsol": [79, 77, 111], "LDA": [84, 85, 119]}, "gap_eV": {"r²SCAN+rVV10": 2.3, "r²SCAN": 2.26, "PBEsol": 2.02, "LDA": 2.08, "HSE06": 3.88}, "lattice_constants_A": {"r²SCAN+rVV10": [5.289, 5.093, 5.123], "r²SCAN": [5.305, 5.105, 5.138], "PBEsol": [5.277, 5.087, 5.116], "LDA": [5.23, 5.05, 5.076]}, "what_explains_them_in_r²SCAN+rVV10": {"angles_deg": [89.5, 90.0, 90.0], "volume_per_cation_site_A3": 34.5, "density_g_per_cm3": 8.063, "by_element": {"Ce": {"coordination": 6.8, "bond_A": 2.27, "bader_charge_e": 2.41, "mean_born_charge_e": 5.53, "shift_against_O_pm_per_MV_per_cm": 1.22, "shift_against_O_pm_per_percent_of_strain": -1.78}, "Hf": {"coordination": 6.8, "bond_A": 2.137, "bader_charge_e": 2.73, "mean_born_charge_e": 5.31, "shift_against_O_pm_per_MV_per_cm": 0.87, "shift_against_O_pm_per_percent_of_strain": -1.1}, "Zr": {"coordination": 6.7, "bond_A": 2.149, "bader_charge_e": 2.69, "mean_born_charge_e": 5.39, "shift_against_O_pm_per_MV_per_cm": 0.92, "shift_against_O_pm_per_percent_of_strain": -1.11}, "O": {"coordination": 3.4, "bond_A": 2.153, "bader_charge_e": -1.34, "mean_born_charge_e": -2.69}}, "mean_stress_in_the_plane_GPa": 0.0, "anions'_mean_polar_shift_A": 0.266, "effective_polar_frequency_per_cm": 291, "ions'_part_of_the_permittivity_33": {"linear": 22.6, "between fields of ±1 MV/cm": 22.6}, "with_the_ions_clamped": {"e33_C_per_m2": 0.64, "C33_GPa": 424}, "ions'_part_of_e33_C_per_m2": {"linear": -2.27, "between strains of ±0.5%": -2.27}}}, "tetragonal (P4₂/nmc)": {"orientation": "It has its fourfold axis in the film's plane.", "mean_static_permittivity": {"r²SCAN+rVV10": 69.6, "PBEsol": 72.8, "LDA": 51.6}, "static_permittivity_normal_to_the_film": {"r²SCAN+rVV10": 97.1, "PBEsol": 97.7, "LDA": 63.2}, "static_permittivity's_principal_values": {"r²SCAN+rVV10": [20.3, 82.6, 106.0], "PBEsol": [21.6, 85.9, 110.9], "LDA": [21.8, 60.8, 72.1]}, "mean_optical_permittivity": {"r²SCAN+rVV10": 5.19, "PBEsol": 5.7, "LDA": 5.72}, "gap_eV": {"r²SCAN+rVV10": 2.58, "PBEsol": 2.28, "LDA": 2.34, "HSE06": 4.09}, "lattice_constants_A": {"r²SCAN+rVV10": [5.289, 5.093, 5.108], "PBEsol": [5.277, 5.087, 5.096], "LDA": [5.23, 5.05, 5.052]}, "share_of_Hf_and_Zr_with_eight_bonds_of_those_that_vacancies_allow": {"r²SCAN+rVV10": 1.0, "PBEsol": 1.0, "LDA": 1.0}, "no_value": {"r²SCAN": "It distorted past our own limits for counting it as that phase. It ended 0.32 Å rms from the pure tetragonal phase, with 0 atoms over 0.7 Å from its sites, and 40% of the way to the polar phase."}, "what_explains_them_in_r²SCAN+rVV10": {"angles_deg": [89.9, 89.9, 90.0], "volume_per_cation_site_A3": 34.39, "density_g_per_cm3": 8.088, "by_element": {"Ce": {"coordination": 7.4, "bond_A": 2.295, "bader_charge_e": 2.42, "mean_born_charge_e": 5.41, "shift_against_O_pm_per_MV_per_cm": 1.94}, "Hf": {"coordination": 6.3, "bond_A": 2.134, "bader_charge_e": 2.73, "mean_born_charge_e": 5.36, "shift_against_O_pm_per_MV_per_cm": 4.37}, "Zr": {"coordination": 6.5, "bond_A": 2.156, "bader_charge_e": 2.7, "mean_born_charge_e": 5.45, "shift_against_O_pm_per_MV_per_cm": 3.26}, "O": {"coordination": 3.2, "bond_A": 2.161, "bader_charge_e": -1.34, "mean_born_charge_e": -2.7}}, "mean_stress_in_the_plane_GPa": 1.3, "anions'_mean_tetragonal_shift_along_a_b_c_A": [0.27, 0.0, 0.04], "effective_polar_frequency_per_cm": 164, "ions'_part_of_the_permittivity_33": {"linear": 91.8, "between fields of ±1 MV/cm": 84.4}}}, "monoclinic (P2₁/c)": {"orientation": "It has its long axis (when stress-free) along the film's normal and its twofold axis in the film's plane.", "mean_static_permittivity": {"r²SCAN+rVV10": 20.3, "r²SCAN": 20.8, "PBEsol": 21.2, "LDA": 20.1}, "static_permittivity_normal_to_the_film": {"r²SCAN+rVV10": 17.4, "r²SCAN": 17.8, "PBEsol": 18.1, "LDA": 17.1}, "static_permittivity's_principal_values": {"r²SCAN+rVV10": [17.1, 21.4, 22.4], "r²SCAN": [17.5, 22.1, 22.7], "PBEsol": [17.8, 22.3, 23.4], "LDA": [16.9, 21.0, 22.3]}, "mean_optical_permittivity": {"r²SCAN+rVV10": 5.01, "r²SCAN": 4.97, "PBEsol": 5.45, "LDA": 5.46}, "gap_eV": {"r²SCAN+rVV10": 2.49, "r²SCAN": 2.43, "PBEsol": 2.2, "LDA": 2.26, "HSE06": 4.06}, "lattice_constants_A": {"r²SCAN+rVV10": [5.289, 5.093, 5.307], "r²SCAN": [5.305, 5.105, 5.347], "PBEsol": [5.277, 5.087, 5.325], "LDA": [5.23, 5.05, 5.27]}, "what_explains_them_in_r²SCAN+rVV10": {"angles_deg": [98.3, 90.0, 90.0], "volume_per_cation_site_A3": 35.36, "density_g_per_cm3": 7.866, "by_element": {"Ce": {"coordination": 6.7, "bond_A": 2.252, "bader_charge_e": 2.41, "mean_born_charge_e": 5.54, "shift_against_O_pm_per_MV_per_cm": 0.68}, "Hf": {"coordination": 6.7, "bond_A": 2.132, "bader_charge_e": 2.72, "mean_born_charge_e": 5.24, "shift_against_O_pm_per_MV_per_cm": 0.47}, "Zr": {"coordination": 6.7, "bond_A": 2.144, "bader_charge_e": 2.68, "mean_born_charge_e": 5.32, "shift_against_O_pm_per_MV_per_cm": 0.49}, "O": {"coordination": 3.4, "bond_A": 2.149, "bader_charge_e": -1.33, "mean_born_charge_e": -2.66}}, "mean_stress_in_the_plane_GPa": -1.1, "effective_polar_frequency_per_cm": 333, "ions'_part_of_the_permittivity_33": {"linear": 12.6, "between fields of ±1 MV/cm": 12.7}}}}, "r²SCAN+rVV10_structure_of_the_polar_phase": {"cell_A": [[10.577, 0.0, 0.0], [0.0, 10.186, 0.0], [0.0, 0.081, 10.247]], "fractional_positions": {"Ce": "0.9902 0.9994 0.9948; 0.7589 0.4992 0.7447; 0.4903 0.4982 0.4938; 0.5084 0.2475 0.2424", "Hf": "0.9857 0.9905 0.5015; 0.0170 0.7568 0.2506; 0.9862 0.4898 0.4961; 0.0168 0.2624 0.7482; 0.7357 0.7618 0.5006; 0.7359 0.2518 0.4981; 0.5165 0.7624 0.7581; 0.5156 0.7614 0.2491; 0.4846 0.4963 0.9985; 0.5134 0.2547 0.7496; 0.2645 0.9864 0.2544; 0.2341 0.7554 0.9994; 0.2312 0.7583 0.5019; 0.2352 0.2629 0.0013", "Zr": "0.0170 0.7556 0.7478; 0.9853 0.4909 0.0031; 0.0163 0.2578 0.2546; 0.7635 0.9928 0.7476; 0.7692 0.9876 0.2535; 0.7352 0.7612 0.0070; 0.7666 0.4899 0.2508; 0.7354 0.2608 0.9961; 0.4814 0.9895 0.0002; 0.4841 0.9860 0.5058; 0.2646 0.9910 0.7502; 0.2662 0.4902 0.7510; 0.2608 0.4955 0.2471; 0.2340 0.2560 0.5021", "O": "0.8626 0.8562 0.8723; 0.8844 0.8536 0.6236; 0.8689 0.8521 0.3767; 0.8815 0.8503 0.1303; 0.9364 0.5941 0.8265; 0.8253 0.5928 0.5562; 0.9343 0.5879 0.3161; 0.8171 0.5903 0.0707; 0.8735 0.3499 0.8766; 0.8881 0.3523 0.6193; 0.8674 0.3530 0.3754; 0.8851 0.3573 0.1270; 0.9282 0.0938 0.8050; 0.8171 0.0841 0.5634; 0.9372 0.0869 0.3223; 0.8152 0.0962 0.0783; 0.6142 0.8985 0.8781; 0.6335 0.8910 0.6280; 0.6166 0.8870 0.3796; 0.6328 0.8951 0.1299; 0.6771 0.6671 0.8374; 0.5861 0.6553 0.5969; 0.6748 0.6521 0.3325; 0.5669 0.6605 0.0764; 0.6069 0.3874 0.8762; 0.6345 0.3757 0.6234; 0.6271 0.3868 0.3717; 0.6359 0.3969 0.1187; 0.6835 0.1605 0.8155; 0.5661 0.1522 0.5714; 0.6859 0.1484 0.3274; 0.5718 0.1554 0.0563; 0.3658 0.8553 0.8777; 0.3843 0.8516 0.6287; 0.3644 0.8466 0.3772; 0.3837 0.8567 0.1268; 0.4348 0.5912 0.8219; 0.3167 0.5956 0.5759; 0.4274 0.5935 0.3054; 0.3169 0.5924 0.0652; 0.3647 0.3548 0.8732; 0.3794 0.3477 0.6271; 0.3564 0.3599 0.3726; 0.3789 0.3647 0.1166; 0.4286 0.0897 0.8216; 0.3161 0.0866 0.5733; 0.4302 0.0736 0.3282; 0.3222 0.0991 0.0832; 0.1214 0.8842 0.8694; 0.1339 0.8925 0.6228; 0.1154 0.8922 0.3758; 0.1414 0.8861 0.1290; 0.1839 0.6548 0.8237; 0.0687 0.6554 0.5723; 0.1796 0.6573 0.3271; 0.0686 0.6584 0.0748; 0.1175 0.3917 0.8753; 0.1334 0.3929 0.6250; 0.1141 0.3914 0.3752; 0.1341 0.3965 0.1244; 0.1755 0.1509 0.8332; 0.0684 0.1561 0.5742; 0.1849 0.1550 0.3249; 0.0737 0.1686 0.0800"}}, "run_times": ["one phase's search with PET-MAD, and its r²SCAN+rVV10 relaxations in our DFT code, 3 runs (96 atoms): 217 to 258 s each on 4 vCPUs (AMD EPYC).", "one phase's search with PET-MAD, and its r²SCAN+rVV10 relaxations in our DFT code, 3 runs (96 atoms): 190 to 460 s each on 8 vCPUs (AMD EPYC, Intel Xeon).", "one phase's r²SCAN+rVV10 relaxations in our DFT code as a clamped film, with starts and steps from PET-MAD, 3 runs (96 atoms): 144 to 1,245 s each on 8 vCPUs (AMD EPYC, Intel Xeon).", "r²SCAN+rVV10 relaxations and responses to fields and strains, for 3 phases, in our DFT code (96 atoms): 7,198 s on 16 vCPUs (Intel Xeon).", "the phases relaxed again in r²SCAN, in our DFT code, with steps from PET-MAD (96 atoms): 1,034 s on 8 vCPUs (Intel Xeon).", "r²SCAN relaxations and responses to fields and strains, for 2 phases, in our DFT code (96 atoms): 2,846 s on 16 vCPUs (Intel Xeon).", "the phases relaxed again in PBEsol, in our DFT code, with steps from PET-MAD (96 atoms): 145 s on 8 vCPUs (AMD EPYC).", "PBEsol relaxations and responses to fields and strains, for 3 phases, in our DFT code (96 atoms): 2,360 s on 16 vCPUs (Intel Xeon).", "the phases relaxed again in LDA, in our DFT code, with steps from PET-MAD (96 atoms): 369 s on 8 vCPUs (Intel Xeon).", "LDA relaxations and responses to fields and strains, for 3 phases, in our DFT code (96 atoms): 2,368 s on 16 vCPUs (Intel Xeon).", "HSE06 single points in our DFT code, with a search for lower electronic states (96 atoms): 42 s on one H100."]}